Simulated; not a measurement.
{"step": "SiO* → O* + Si*", "face": "C54-TiSi₂(111)", "about": "Part of a survey of atoms and small clusters of C, B, Si and P, some with N or O, which a precursor or co-reactant might leave in the thermal atomic layer deposition of TiSi2 on itself. The slab was cut from the crystal at rev-vdW-DF2's lattice (a = 4.805, b = 8.267, c = 8.541 Å), and is 6.9 Å thick, with its lowest 42% of atoms held and Si outermost. In rev-vdW-DF2 it had the lowest surface energy of 26 endings of 9 low-index faces that aren't polar, each in its smallest cell, at chemical potentials midway between those of the film's equilibria with its two neighbouring solids. In rev-vdW-DF2's tests of this slab with Cl, CO and an adatom, a finer k-mesh than the energies' moved an energy of adsorption by up to 0.01 eV (1.1%), a wider cell (where the site was the same) by 0.006 eV (0.5%), and more held layers by 0.04 eV (3.5%), where the percentages are of those energies' mean size. The film is taken to be this form of the crystal, though it may grow in another, or be amorphous.", "method": "Plane-wave PAW DFT in our DFT code. rev-vdW-DF2 made the structures and vibrations, from starts that learned potentials proposed, and r²SCAN+rVV10, optB88-vdW and RPBE are single points on those structures. optB88-vdW is close kin to rev-vdW-DF2, so their agreement shows little, and RPBE has no dispersion, so it binds large fragments too weakly. A star marks what is adsorbed. Each fragment is alone in its cell on a clean face, where a film that grows is crowded and rough. Energies are electronic, with no zero-point energy unless they say so. The slab is Ti24Si48, with its lowest 30 atoms held, in a cell of 1.36 nm² by 20 Å, with a dipole correction. Its k-mesh is 2×2 shifted for structures and 3×3 for energies, which are extrapolated from a Gaussian smearing of 0.2 eV. Each energy had a search for lower electronic states. rev-vdW-DF2's also tested for a magnet, and the other methods have spin only where it found one. Wavenumbers are with the slab held still, so by the reduced mass the stretch of a bond to one of its atoms is too low, by up to about half where that atom is much the lighter. Reactants and products are each at their lowest found, and apart, from runs that aren't among those timed here. Free molecules and solids were relaxed in rev-vdW-DF2 too, in cells and meshes of their own, and each method has one cutoff for them and the slab. Atoms count as bonded within 1.22 times the sum of their covalent radii plus 0.1 Å, and hollows of different stacking aren't told apart.", "search": "The learned potential PET-MAD began 18 scans and 40 guesses with the bonds half made, and refined the lowest, which it also tried at 24 other places. Another learned potential climbed from 32 copies of the lowest tops. DFT tried 3 of the lowest paths, and a lower one may exist. Moves between sites and conformers are taken to be faster than the step. One calculator jumped between all these structures, which is the likely cause of any warning on its trajectory's energy.", "known_errors": ["Against 15 barriers of small molecules on Ru, Rh, Ir and NiAl, derived from measurements (three are those of functionals that match molecular beams, one of them RPBE), the mean absolute error was 0.41 eV (46% of the mean size) in rev-vdW-DF2, 0.50 (55%) in r²SCAN+rVV10, 0.35 (39%) in optB88-vdW and 0.16 (18%) in RPBE. On average rev-vdW-DF2 put the 7 from the gas 0.56 eV (77%) too low, the 5 splittings on the surface 0.29 eV (31%) too low and the 3 recombinations 0.28 eV (22%) too high. In rev-vdW-DF2, 29 differences between them of over 0.2 eV (0.87 on average) were 58% off, and 86% had the right sign. So rev-vdW-DF2 missed our pass mark (0.2 eV and 25%, with differences under 50% off and 85% right in sign). RPBE met it. Trends between faces are barely tested. No measured case had a halogen, a precursor or a large ligand, or was on Mo or a silicide.", "No measured case had B, Si, P, a bare cluster or a C–C scission, and the error in an energy of formation grows with each atom.", "A random 162 steps were searched again on PET-MAD alone, about three times as hard and from another seed. In rev-vdW-DF2 its top was over 0.1 eV lower (about 14% of a typical barrier) in 24, and that much higher in 11. Only 10 of the lower ones were converged saddles that lead to the products, and those were at most 0.5 eV lower.", "As a test of the program alone, VASP made r²SCAN+rVV10 single points on the same structures for 1099 steps of smaller fragments without spin. Its barriers differed from our DFT code's by a mean 0.004 eV (0.6% of their mean size), and by at most 0.03."], "outcome": "The top is a saddle that was converged on DFT's forces, with a negative curvature along its mode. DFT relaxations from its two sides gave the structures before and after it. Those could stop at 0.05 eV/Å, so either may be a shelf and no true minimum.", "top_above_the_reactants_eV": {"rev-vdW-DF2": 0.32, "r²SCAN+rVV10": 0.41, "optB88-vdW": 0.38, "RPBE": 0.4, "range": "0.09 eV, 24% of their mean size (0.09 eV without RPBE)"}, "top_above_the_free_molecule_eV": {"rev-vdW-DF2": -1.96, "r²SCAN+rVV10": -2.14, "optB88-vdW": -1.84, "RPBE": -1.31, "range": "0.83 eV, 46% of their mean size (0.30 eV without RPBE)", "signs": "agree"}, "reaction_energy_eV": {"rev-vdW-DF2": -0.1, "r²SCAN+rVV10": -0.2, "optB88-vdW": -0.06, "RPBE": -0.14, "range": "0.14 eV, 112% of their mean size (0.14 eV without RPBE)", "signs": "agree"}, "rates": {"about": "By transition-state theory, at kT/h over the highest in free energy of the top and the two sides, with no tunnelling, diffusion or count of equivalent paths. Where two fragments meet, a constant is per site, and is to be multiplied by both coverages. The adsorbate's atoms vibrate harmonically on a rigid slab, with imaginary modes and those under 50 cm⁻¹ raised to that, which understates the entropy of what is loosely bound.", "°C": [200, 300, 400], "forward": {"rev-vdW-DF2_zero_point_change_to_the_top_eV": -0.02, "rev-vdW-DF2_prefactor_over_the_top_at_300_°C_per_s": "7.3e+12", "log10_rate_constant_per_s": {"rev-vdW-DF2": [9.7, 10.3, 10.7], "r²SCAN+rVV10": [8.7, 9.4, 10.0], "optB88-vdW": [9.0, 9.7, 10.2], "RPBE": [8.8, 9.5, 10.1], "range": [1.0, 0.9, 0.7], "range_without_RPBE": [1.0, 0.9, 0.7]}}, "backward": {"rev-vdW-DF2_zero_point_change_to_the_top_eV": -0.03, "rev-vdW-DF2_prefactor_over_the_top_at_300_°C_per_s": "7.7e+12", "log10_rate_constant_per_s": {"rev-vdW-DF2": [8.7, 9.5, 10.0], "r²SCAN+rVV10": [6.7, 7.8, 8.6], "optB88-vdW": [8.4, 9.2, 9.8], "RPBE": [7.4, 8.4, 9.1], "range": [2.0, 1.7, 1.4], "range_without_RPBE": [2.0, 1.7, 1.4]}}, "from_the_gas": {"about": "Of an ideal gas that is trapped at every collision, and then either leaves or takes this step, on 15 sites a nm².", "collisions_per_site_and_s_at_10_Pa": [12000.0, 11000.0, 10000.0], "log10_chance_per_collision": {"rev-vdW-DF2": [0.0, 0.0, 0.0], "r²SCAN+rVV10": [0.0, 0.0, 0.0], "optB88-vdW": [0.0, 0.0, 0.0], "RPBE": [0.0, 0.0, 0.0], "range": [0.0, 0.0, 0.0], "range_without_RPBE": [0.0, 0.0, 0.0]}}}, "in_rev-vdW-DF2": {"apart": {"SiO*": "O to 1 Si and 1 Ti; Si to 2 Si and 1 Ti", "O*": "O to 1 Si and 1 Ti", "Si*": "Si to 3 Si and 2 Ti"}, "along_the_path": {"before": {"eV_against_the_top_on_the_structures_mesh": -0.19, "parting_O1–Si2_Å": 1.8, "bonded": "O to 1 Si and 1 Ti; Si to 2 Si and 2 Ti"}, "top": {"eV_against_the_top_on_the_structures_mesh": 0.0, "parting_O1–Si2_Å": 2.33, "bonded": "O to 1 Si and 1 Ti; Si to 2 Si and 2 Ti"}, "after": {"eV_against_the_top_on_the_structures_mesh": -0.12, "parting_O1–Si2_Å": 3.17, "bonded": "O to 1 Si and 1 Ti; Si to 2 Si and 2 Ti"}}, "at_the_top": {"bonds_to_the_slab_Å": {"O1–Si(s)": [1.66], "O1–Ti(s)": [2.01], "Si2–Si(s)": [2.38, 2.57], "Si2–Ti(s)": [2.69, 3.07]}, "bader_charge_e": -1.31, "bader_charges_e": {"O1": -1.45, "Si2": 0.13}, "work_function_eV": {"clean": 4.68, "with_it": 4.77}, "d_band_centre_of_the_bonded_atoms_when_clean_eV": 1.08, "largest_move_of_a_slab_atom_Å": 0.57, "wavenumbers_cm-1": "139i 167 180 243 360 618", "structure_Å": "O1 0.00 0.00 0.84; Si2 -1.60 1.70 0.73; Ti(s) 0.82 0.69 -0.87; Si(s) -0.54 -1.42 0.17; Ti(s) -2.09 1.46 -1.90; Si(s) -0.19 3.09 -0.59; Si(s) -3.80 2.84 0.05"}}, "notes": ["No barrier was sought between the gas and its adsorbed state."], "notes_on_the_results": {"doubts": ["Si* moves an atom of the slab by 0.77 Å, so it doesn't simply lie on the face as that was cut."]}, "run_times": ["a search for a fragment's poses with the learned potential PET-MAD (74 atoms): 105 s on 16 vCPUs (AMD EPYC).", "a search for a step's saddles with the learned potential PET-MAD (74 atoms): 327 s on 16 vCPUs (Intel Xeon).", "rev-vdW-DF2 search for a saddle and its ends in our DFT code, with the learned potential PET-MAD choosing the steps (74 atoms): 488 s on 16 vCPUs (Intel Xeon).", "rev-vdW-DF2 relaxation of a slab in our DFT code (72 atoms): 25 s on 16 vCPUs (AMD EPYC).", "rev-vdW-DF2 single point on a slab in our DFT code, with a search for lower electronic states, 3 runs (72 to 74 atoms): 29 to 251 s each on 16 vCPUs (AMD EPYC, Intel Xeon).", "r²SCAN+rVV10 single point on a slab in our DFT code, with a search for lower electronic states, 2 runs (72 to 74 atoms): 90 to 109 s each on 16 vCPUs (AMD EPYC).", "optB88-vdW single point on a slab in our DFT code, with a search for lower electronic states, 2 runs (72 to 74 atoms): 30 to 41 s each on 16 vCPUs (AMD EPYC, Intel Xeon).", "RPBE single point on a slab in our DFT code, with a search for lower electronic states, 2 runs (72 to 74 atoms): 26 to 27 s each on 16 vCPUs (AMD EPYC).", "searches for saddles and their ends with a learned potential, and not DFT (74 atoms): 14 s on one shared H100.", "rev-vdW-DF2 force constants of an adsorbate by finite differences in our DFT code (74 atoms): 103 s on 16 vCPUs (AMD EPYC)."]}